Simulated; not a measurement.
{"formula": "C14H10CuN2O8", "space_group": "P-1", "property": "Bader charges", "method": {"name": "r²SCAN+rVV10, with Bader's analysis of the density", "program": "our DFT code", "known_error": "In our tests on over 100 crystals, our DFT code's and VASP's mean charges of an element differed by 0.01 e in the median, and by about 0.3 e at most, in perchlorates, where our DFT code's match a calculation with all the electrons."}, "notes": ["Sites are numbered by element in the order of the structure's list, and are given only where an element's atoms differ by 0.05 e or more.", "A Bader charge is not an oxidation state: in a salt it's usually smaller, and in an alloy it also counts how the atoms share the space.", "Our own script averages the atoms' charges, and gives any maximum of the density on a bond between two like atoms of a non-metal or metalloid to those atoms.", "The remaining notes are on the crystal's structure and ground state.", "r²SCAN binds monovalent Cu in oxides too weakly against divalent Cu and the metal, by about 0.1 eV for each Cu atom in our test against measurement. So it makes Cu₂O unstable against CuO and Cu, though the real one is stable.", "Without a U, the gap in r²SCAN+rVV10 of a compound with moments on an open d shell can be several times too narrow.", "r²SCAN+rVV10 can choose the wrong magnetic order, or give one to a crystal that really has none."], "caution": "The crystal's structure or ground state is in some doubt; see the notes after the results.", "values": {"mean_charges_e": {"N": -1.37, "H": 0.24, "Cu": 1.2, "C": 0.64, "O": -1.23}, "charges_of_unlike_sites_e": {"H1": 0.19, "H2": 0.19, "H3": 0.56, "H4": 0.14, "H5": 0.15, "C1": 0.5, "C2": 0.5, "C3": 0.02, "C4": 0.0, "C5": 1.73, "C6": -0.01, "C7": 1.73}, "mean_basin_volumes_Å3": {"N": 12.4, "H": 4.2, "Cu": 10.8, "C": 8.1, "O": 15.5}}, "structure": {"cell": {"a": 3.586, "b": 9.893, "c": 10.113, "alpha": 114.38, "beta": 99.92, "gamma": 95.54}, "sites": [["N", "2i", 0.0404, 0.365, 0.6662], ["H", "2i", 0.0022, 0.6208, 0.1275], ["H", "2i", 0.0828, 0.3429, 0.4574], ["H", "2i", 0.2092, 0.4728, 0.713], ["H", "2i", 0.3009, 0.9167, 0.6713], ["H", "2i", 0.3852, 0.878, 0.2341], ["Cu", "1a", 0, 0, 0], ["C", "2i", 0.0358, 0.7128, 0.4826], ["C", "2i", 0.0791, 0.6925, 0.2463], ["C", "2i", 0.2489, 0.8575, 0.5511], ["C", "2i", 0.2921, 0.837, 0.3093], ["C", "2i", 0.3414, 0.2803, 0.2024], ["C", "2i", 0.3843, 0.9225, 0.4647], ["C", "2i", 0.4661, 0.2575, 0.0567], ["O", "2i", 0.1182, 0.167, 0.1952], ["O", "2i", 0.3255, 0.6388, 0.9471], ["O", "2i", 0.3416, 0.1243, 0.9485], ["O", "2i", 0.461, 0.4013, 0.3151]], "relaxed_in": "r²SCAN+rVV10", "starting_structure": "a measured one from the Crystallography Open Database"}, "ground_state": {"method": "r²SCAN+rVV10", "program": "our DFT code", "energy_above_hull_meV_per_atom": 193, "magnetic_order": "ferromagnetic", "kind_of_order_is_decided_in_this_method": false}, "notes_on_the_results": {"notes": ["The remaining notes are on the crystal's structure and ground state.", "The magnetic order is undecided, since the lowest states are too close to rank with confidence."]}, "run_times": {"this_property": ["Our DFT code, r²SCAN+rVV10 single point with Bader charges (35 atoms, 160 k-points, spin-polarised): 1.8 min on 16 vCPUs (Intel Xeon)."]}}